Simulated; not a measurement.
{"formula": "KTl2InF6", "space_group": "I4/m", "property": "effective masses", "method": {"name": "r²SCAN without spin–orbit coupling or phonons, as the bare bands' conductivity masses, averaged over each edge's carriers at 300 K", "program": "The DFT code and BoltzTraP2 26.3.1", "known_error": "Without spin–orbit coupling, masses in compounds of Tl, Pb, Bi, Po or At can be far off, and in our tests on two lead chalcogenides were about four times the measured ones or more."}, "notes": ["A carrier's mass is the harmonic mean over directions.", "The distance to the next band is the least at one k-point, among the states within 0.1 eV of the edge.", "Spin–orbit coupling on its heavy atoms can change the masses markedly.", "Coordinates of k are in the reciprocal axes of the conventional cell.", "The remaining notes are on the crystal's structure and ground state.", "Without spin–orbit coupling, the gap in r²SCAN of a halide of Tl or Pb is typically about 10% too narrow.", "With spin–orbit coupling a gap in r²SCAN is usually too narrow, so it needn't be nearer the real one than the gap without."], "structure": {"cell": {"a": 6.312, "c": 9.26}, "sites": [["K", "2a", 0, 0, 0], ["Tl", "4d", 0, 0.5, 0.25], ["In", "2b", 0, 0, 0.5], ["F", "4e", 0, 0, 0.2751], ["F", "8h", 0.2059, 0.3508, 0]], "relaxed_in": "r²SCAN", "starting_structure": "a calculated one, made by putting other elements into a structure from the Materials Project or the Crystallography Open Database and relaxing it with the learned potential PET-OMat"}, "values": {"electron_mass_mₑ": 0.59, "electron_masses_by_direction_mₑ": {"in the ab plane": 0.48, "along c": 1.1}, "electron_density_of_states_mass_mₑ": 1.0, "effective_density_of_conduction_states_at_300_K_per_cm3": 2.7e+19, "conduction_bottom_at": "zone-boundary point k = (0.5, 0.5, 0)", "distance_to_the_next_conduction_band_eV": 0.76, "hole_mass_mₑ": 2.7, "hole_masses_by_direction_mₑ": {"in the ab plane": 3.7, "along c": 1.8}, "hole_density_of_states_mass_mₑ": 4.6, "effective_density_of_valence_states_at_300_K_per_cm3": 2.5e+20, "valence_top_at": "zone-boundary point k = (0.5, 0.5, 0)", "distance_to_the_next_valence_band_eV": 0.12}, "ground_state": {"method": "r²SCAN", "program": "dft", "energy_above_hull_meV_per_atom": 0, "magnetic_order": "none"}, "run_times": {"this_property": ["r²SCAN single point with band energies, 2 runs (10 atoms, 4×4×4 k-mesh): 9 s (bands at 24 k-points) and 17 s (bands at 48 k-points) on 4 vCPUs (Intel Xeon).", "r²SCAN single point with band energies, 4 runs (10 atoms, 4×4×4 k-mesh): from 7 s (bands at 255 k-points) to 32 s (bands at 320 k-points) on 16 vCPUs, summing to 61 s.", "BoltzTraP2, band interpolation and Boltzmann transport (10 atoms, 3 bands, 569 irreducible k-points): 26 s on 4 vCPUs (AMD EPYC).", "Together these used 20 vCPU-minutes."]}}